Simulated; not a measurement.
{"formula": "MnPtGa", "space_group": "P6_3/mmc", "property": "a structure, formation energy and energy above competing phases from up to four learned potentials", "method": {"name": "a look by learned potentials, starting from the crystal as relaxed in r²SCAN", "program": "UPET 0.3.1; MACE 0.3.16; ASE 3.30", "run_in": "the learned potential PET-OMATPES", "as_run": ["Learned potentials relaxed the crystal again, with its symmetry kept, so the structure and all values here come from their relaxations and not from DFT's. They give no moments and no gap. This is PET-OMATPES's structure."], "in_general": "Up to four learned potentials, and not DFT, relax the crystal, its elements and its likeliest competing phases: PET-MAD 1.6 and PET-OMATPES, which learned r²SCAN, and PET-OMat and MACE-MPA-0, which learned PBE. The first that suits it gives the values. None has dispersion or tells magnetic orders apart. For nine in ten dense, nonmagnetic crystals, volume was within 1% of r²SCAN's, and energy above competing phases within 25 meV per atom. ASE relaxes each structure, and our own scripts compare their energies. A gas is taken as a solid, with a fixed correction to r²SCAN's gas in the potentials that learned that functional.", "caveats": ["In our tests against r²SCAN, PET-OMATPES's formation energies were typically 0.05 eV too low for each Mn (with a scatter of 0.07)."]}, "notes": ["potential | learned from | space group | volume (Å³ per atom) | formation energy (eV per atom) | height above the lowest mixture (meV per atom)", "In our tests against r²SCAN, PET-OMATPES's formation energies were typically 0.05 eV too low for each Mn (with a scatter of 0.07).", "Fixed settings of the potentials' relaxations of a crystal and its competing phases, unless a run says otherwise: BFGS moves the atoms and the cell together, in steps of up to 0.15 Å, until the forces are under 0.003 eV/Å or ten energies in a row lie within 0.04 meV per atom. It stops after 300 steps, or fewer in a cell of over 20 atoms, and has then settled only if its energy moved by under 2 meV per atom in the last fifth of those steps."], "caution": "Some of these results are doubtful; see the notes after them.", "values": {"volume_in_a_learned_potential_at_its_own_relaxed_structure_in_Å³_per_atom": 15.11, "formation_energy_in_a_learned_potential_at_its_own_relaxed_structures_in_eV_per_atom": -0.712, "energy_above_competing_phases_in_a_learned_potential_at_its_own_relaxed_structures_in_meV_per_atom": -78}, "structure": {"cell": {"a": 4.326, "c": 5.577}, "sites": [["Mn", "2a", 0, 0, 0], ["Pt", "2c", "1/3", "2/3", 0.25], ["Ga", "2d", "1/3", "2/3", 0.75]], "relaxed_in": "r²SCAN", "starting_structure": "a measured one from the Crystallography Open Database"}, "notes_on_the_results": {"notes": ["Learned potentials relaxed the crystal again, with its symmetry kept, so the structure and all values here come from their relaxations and not from DFT's. They give no moments and no gap. This is PET-OMATPES's structure.", "Relaxed MnPtGa: space group P6_3/mmc, 6 atoms in the primitive cell, 15.11 Å³ per atom, 11.71 g/cm³", "{\"group\": \"P6_3/mmc\", \"cell\": {\"a\": 4.328, \"c\": 5.59}, \"sites\": [[\"Mn\", \"2a\", 0, 0, 0], [\"Pt\", \"2c\", \"1/3\", \"2/3\", 0.25], [\"Ga\", \"2d\", \"1/3\", \"2/3\", 0.75]]}", "Neighbours: Mn has 2 Mn at 2.80 Å, 6 Pt at 2.86 Å and 6 Ga at 2.86 Å. Pt has 5 Ga (3 at 2.50 and 2 at 2.80 Å) and 6 Mn at 2.86 Å. Ga has 5 Pt (3 at 2.50 and 2 at 2.80 Å) and 6 Mn at 2.86 Å. The shortest Pt–Pt distance is 3.75 Å and Ga–Ga 3.75 Å.", "PET-OMATPES | r²SCAN | P6_3/mmc | 15.11 | −0.712 | −78", "PET-OMat | PBE | P6_3/mmc | 15.08 | −0.430 | −30", "MACE-MPA-0 | PBE | P6_3/mmc | 15.08 | −0.460 | −39", "Each potential's energies are on its own scale. It relaxed the elements too, and the listed phases that were likeliest to compete: 9 compounds of other formulas. In PET-OMATPES the energy above these competing phases is −78 meV per atom, which is the height above the mixture.", "PET-MAD is left out, since it learned from calculations without spin. Given the above, the following numbers count as no result, and can be far off. PET-MAD gave a volume of 13.54 Å³ per atom, a formation energy of −0.094 eV per atom and a height of 234 meV per atom above the lowest mixture.", "In PET-OMATPES, the lowest mixture is 44% Mn₂PtGa (structure by analogy, space group P4/mmm), 33% PtGa₂ (from the Materials Project, space group Fm-3m) and 22% MnPt (from the Materials Project, space group P4/mmm), by atoms. In PET-OMat and MACE-MPA-0, it is 50% PtGa₂ (from the Materials Project, space group Fm-3m), 33% MnPt (from the Materials Project, space group P4/mmm) and 17% elemental Mn (space group I-43m), by atoms. In PET-MAD, it is 50% PtGa₂ (from the Materials Project, space group I4_1/acd), 33% MnPt (structure by analogy, space group Pmma) and 17% elemental Mn (space group I-43m), by atoms.", "Relaxing the crystal took 4 steps in PET-OMATPES (from PET-OMat's result), 6 steps in PET-OMat and 6 steps in MACE-MPA-0."]}, "run_times": {"this_calculation": ["The learned potentials MACE-MPA-0, PET-MAD, PET-OMat and PET-OMATPES, relaxation in each, 15 runs: from 19 s (4 atoms) to 76 s (48 atoms) on 4 vCPUs, summing to 7.8 min."]}}